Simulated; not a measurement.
{"formula": "Am", "space_group": "Fm-3m", "property": "altermagnetism and spin splitting", "method": {"name": "r²SCAN", "program": "dft", "known_error": "Its classing of a given order agreed with a second analysis for all 137 antiferromagnets in our tests, so it is as sure as the calculated order and structure."}, "notes": ["These values belong to the calculated collinear order, which may well not be the real one, and another order would have others.", "The values leave out spin–orbit coupling.", "The remaining notes are on the crystal's structure and ground state.", "A partly filled 5f shell has several states in r²SCAN, and a calculation can end in one that is up to 0.1 eV per atom above the lowest, with another gap and another ranking of the magnetic orders. In our tests, r²SCAN's volumes for metals with moments on americium ran from 4 to 15% too large. In our tests against measurement, r²SCAN bound trivalent americium too weakly, by about 0.8 eV for each Am atom, and tetravalent by 0.4. So it can make americium divalent where it really isn't.", "The moments on americium are the spins alone, without the orbital moment. In trivalent americium, the usual kind, the orbital moment cancels the spin, so americium may really have no moment.", "DFT can miss strong correlation in the 5f bands of americium, so the real states at the Fermi level may be quite different.", "r²SCAN can give a metal moments that are too large, or that the real one lacks, and can choose the wrong order."], "caution": "The crystal's structure or ground state is in some doubt; see the notes after the results.", "structure": {"cell": {"a": 5.13}, "sites": [["Am", "4a", 0, 0, 0]], "relaxed_in": "r²SCAN", "starting_structure": "a measured one from the Crystallography Open Database"}, "values": {"is_altermagnet": false, "largest_spin_moment_within_a_sphere_μB": 7.01}, "ground_state": {"method": "r²SCAN", "program": "dft", "energy_above_hull_meV_per_atom": 0, "magnetic_order": "antiferromagnetic"}, "notes_on_the_results": {"notes": ["In the calculated order, spins are opposed in 1/4 of the Am–Am pairs at 3.63 Å and in half at 5.13 Å. The real crystal's pattern can be another.", "It isn't an altermagnet, since a translation takes one spin's atoms to the other's, which makes the two spins' bands the same at every k-point. None of the orders that were searched is one.", "The remaining notes are on the crystal's structure and ground state.", "Its volume ends 15% larger than in the measured structure from which it began, which is beyond the usual error.", "A non-collinear magnetic order, of which none was calculated, is likely to be lower.", "In its magnetic order, a distortion strains the crystal by up to 0.2% and shifts atoms by up to 0.02 Å, which is averaged out in the structure that is given.", "Spin–orbit coupling takes the ground state's density of states at the Fermi level from 1.01 to 1.68 per eV per atom. So large a change may come from a sharp peak, and is then unreliable."]}}